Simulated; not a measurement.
{"formula": "Y2Co2Cu", "space_group": "C2/c", "property": "Bader charges", "method": {"name": "r²SCAN, with Bader's analysis of the density", "program": "our DFT code", "known_error": "In our tests on over 100 crystals, our DFT code's and VASP's mean charges of an element differed by 0.01 e in the median, and by about 0.3 e at most, in perchlorates, where our DFT code's match a calculation with all the electrons."}, "notes": ["A Bader charge is not an oxidation state: in a salt it's usually smaller, and in an alloy it also counts how the atoms share the space.", "Our own script averages the atoms' charges, and gives any maximum of the density on a bond between two like atoms of a non-metal or metalloid to those atoms.", "Electrons between the atoms, as in an electride, count as an atom's unless the density has a maximum there.", "The remaining notes are on the crystal's structure and ground state.", "r²SCAN puts the magnetic metals Cr, Fe and Co too low in energy beside many of their compounds, so one that has been made can seem unstable, most of all where that element is among its competing phases.", "r²SCAN can give a metal moments that are too large, or that the real one lacks, and can choose the wrong order."], "structure": {"cell": {"a": 8.512, "b": 5.419, "c": 8.036, "beta": 103.66}, "sites": [["Y", "8f", 0.1528, 0.1253, 0.1531], ["Co", "8f", 0.1316, 0.37, 0.503], ["Cu", "4e", 0, 0.6303, 0.25]], "relaxed_in": "r²SCAN", "starting_structure": "a calculated one from the Alexandria database"}, "values": {"mean_charges_e": {"Y": 1.49, "Co": -1.04, "Cu": -0.89}, "mean_basin_volumes_Å3": {"Y": 16.1, "Co": 19.3, "Cu": 19.2}}, "ground_state": {"method": "r²SCAN", "program": "our DFT code", "energy_above_hull_meV_per_atom": 113, "magnetic_order": "antiferromagnetic"}, "notes_on_the_results": {"notes": ["The remaining notes are on the crystal's structure and ground state.", "Another structure of this formula, one from Alexandria in space group Immm, lies 49 meV per atom below the crystal."]}, "run_times": {"this_property": ["Our DFT code, r²SCAN single point with Bader charges (10 atoms, 500 k-points, spin-polarised): 2.2 min on 16 vCPUs (Intel Xeon)."]}}